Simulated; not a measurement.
{"formula": "C8H11ClN4S", "space_group": "P-1", "property": "refractive index and optical absorption", "method": {"name": "r²SCAN+rVV10 by independent particles, moved to HSE06's gap, without excitons, local fields, phonons or spin–orbit coupling", "program": "dft", "known_error": "In our tests on three crystals of molecules or rare-gas atoms the refractive index was 6 to 9% too high, partly because their relaxed cells are denser than the measured ones."}, "notes": ["Local fields, which are strong in a molecule or a molecular ion, would lower the index most along its bonds, and can halve the birefringence.", "The onsets rest on HSE06's gap, which is too narrow in such crystals, and leave out excitons, which lower a real edge and so take back much of that error, or reverse it. In our two tests, that gap lay 0.3 and 0.4 eV above the measured edge of absorption.", "The remaining notes are on the crystal's structure and ground state.", "In a crystal of molecules, the gap in r²SCAN+rVV10 was typically 35 to 45% narrower than by G₀W₀ in our tests."], "structure": {"cell": {"a": 7.35, "b": 8.519, "c": 9.609, "alpha": 111.3, "beta": 92.18, "gamma": 114.67}, "sites": [["C", "2i", 0.1098, 0.295, 0.4788], ["C", "2i", 0.225, 0.7561, 0.8895], ["C", "2i", 0.2332, 0.7473, 0.033], ["C", "2i", 0.2619, 0.6325, 0.6454], ["C", "2i", 0.2648, 0.9102, 0.1556], ["C", "2i", 0.263, 0.2168, 0.8002], ["C", "2i", 0.2652, 0.0587, 0.006], ["C", "2i", 0.3216, 0.5342, 0.3889], ["H", "2i", 0.0049, 0.222, 0.3666], ["H", "2i", 0.0254, 0.2834, 0.568], ["H", "2i", 0.114, 0.0971, 0.7345], ["H", "2i", 0.2105, 0.2293, 0.4748], ["H", "2i", 0.2022, 0.4953, 0.2936], ["H", "2i", 0.221, 0.6219, 0.0445], ["H", "2i", 0.2751, 0.3449, 0.7915], ["H", "2i", 0.3498, 0.7757, 0.6525], ["H", "2i", 0.3859, 0.1862, 0.7592], ["H", "2i", 0.4026, 0.4503, 0.3468], ["H", "2i", 0.4284, 0.6849, 0.4319], ["N", "2i", 0.1987, 0.6015, 0.7629], ["N", "2i", 0.2302, 0.4941, 0.5109], ["N", "2i", 0.241, 0.915, 0.8779], ["N", "2i", 0.2793, 0.0667, 0.1487], ["S", "2i", 0.2864, 0.2689, 0.0006], ["Cl", "2i", 0.2954, 0.9187, 0.3406]], "relaxed_in": "r²SCAN+rVV10", "starting_structure": "a measured one from the Crystallography Open Database"}, "values": {"refractive_index_at_long_wavelengths": 1.83, "electronic_permittivity": 3.35, "refractive_index_at_589_nm": 1.9, "refractive_index_at_589_nm_by_polarisation": {"nearly perpendicular to the bc plane": 1.57, "at 19° from b": 1.93, "at 39° from c": 2.15}, "birefringence_at_long_wavelengths": 0.476, "birefringence_at_589_nm": 0.571, "abbe_number": 16, "onset_of_direct_absorption_at_1_per_μm_eV": 3.93, "onset_above_band_gap_eV": 0.09, "onset_of_direct_absorption_at_10_per_μm_eV": 3.99, "direct_absorption_at_589_nm_per_μm": 0, "efficiency_of_an_ideal_solar_cell_0.5_μm_thick_by_direct_absorption_percent": 0.1}, "ground_state": {"method": "r²SCAN+rVV10", "program": "dft", "energy_above_hull_meV_per_atom": 242, "magnetic_order": "none"}, "notes_on_the_results": {"notes": ["Every transition is moved up by 0.77 eV, which makes the least direct gap 3.93 eV, as in HSE06. The band gap in HSE06 is 3.84 eV, and without phonons nothing is absorbed between the two.", "The transition across r²SCAN+rVV10's least direct gap, at Γ, is allowed: its Kane energy 2|p|²/m is 1.10 eV, as a mean over polarisations.", "Some polarisation reaches 1 per μm at 3.93 eV, and at 4.45 eV all of them do, a spread of 0.52 eV. The first polarisation lies at 55° from b and the last nearly perpendicular to the bc plane, 86° apart.", "Up to 11 eV, the mean ε₂, smoothed by 0.1 eV, has peaks of 5.0 at 4.3 eV, 2.0 at 6.4 eV, 1.7 at 8.7 eV and 2.3 at 9.6 eV."]}, "run_times": {"this_property": ["HSE06 single point with band energies (50 atoms, 12 k-points, bands at 7 k-points): 25 s on 16 vCPUs (AMD EPYC).", "r²SCAN+rVV10 single point with independent-particle optics (50 atoms, 48 k-points, 197 bands, k·p interpolation between the k-points): 42 s on 16 vCPUs (AMD EPYC).", "r²SCAN+rVV10 single point with independent-particle optics (50 atoms, 48 k-points, 1 k-point for the optics, 70 empty bands): 33 s on 16 vCPUs (AMD EPYC).", "Together these used 27 vCPU-minutes."]}}